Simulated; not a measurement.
{"material": "RhGa on AlSb(001)", "family": "metallic compounds on III–V and II–VI semiconductors", "design": {"semiconductor": "AlSb", "face": "(001)", "contact": "RhGa"}, "name": "RhGa on AlSb(001)", "semiconductor": "AlSb", "semiconductor_face": "(001)", "contact": "RhGa", "contact_structure": "relaxed from COD 1540930", "contact_space_group": "Pm-3m", "spin": "none, so any magnetic order is left out", "terminating_element": null, "segregated_element": null, "method": "Periodic cells of alternating semiconductor and contact, each with two interfaces and its own orientation of the contact, which takes the strain. The learned potential PET-MAD chose each cell's endings and arrangement. Our DFT code then relaxed all but the semiconductor's middle in r²SCAN (PAW, 480 eV). A barrier joins r²SCAN's Fermi level to the bulk's HSE06 band edges through the electrostatic potential in that middle, with spin–orbit coupling in the valence edge. It and the interface energy are means of the cell's two interfaces. The interface energy is against the bulk semiconductor and the strained contact, whose strain energy is the learned potential's, at the chemical potentials given, which are in the middle of any range that is left free, and against the pure element for any added atoms. That with no reservoir has each cell at the potentials that favour it least, of those that the two crystals allow. A relaxation has settled once its forces are under 0.12 eV/Å and the next step promises under 0.03 eV, or once they are under 0.35 eV/Å and two steps have gained under 0.03 eV.", "check_against_measurements": {"summary": "This method failed its comparison with measurements on such contacts. Against 47 published barriers of cleanly laid contacts on III–V crystals, nearly all pure metals and two on an antimony-covered face, it was 0.30 eV off (root mean square), and 0.19 eV too low on average. The difference between two contacts on one crystal was 0.22 eV off, which is worse than the 0.17 eV of predicting none, though the difference between two semiconductors under one metal did beat that. These compounds, the ordered alloys and interface energies are unchecked. So these values are this method's, and aren't known to be a real contact's.", "properties": {}}, "notes": ["every interface is clean and at 0 K; the search lets the outer 3 to 4 Å of each crystal mix, which for a reactive metal can take up most or all of the contact, as that may be only 11 Å thick", "the search is short and can miss the lowest arrangement, and the barriers have no image lowering or band bending", "the k-mesh is shifted to leave out the zone's centre, so states at a band's very edge aren't sampled; a negative barrier means that the Fermi level lies in the band, and its size is rough", "VASP supplied the band edges' small steps from the k-mesh to the true extrema, and the spin–orbit shift"], "electron_barrier_eV": 1.02, "hole_barrier_eV": 0.55, "hse06_band_gap_eV": 1.57, "interface_energy_J_per_m2": 0.36, "interface_energy_with_no_reservoir_J_per_m2": 0.91, "values_are": "means over the cells", "cells_without_a_result": 0, "barrier_standard_error_eV": 0.08, "barrier_standard_error_is": "from the difference between a cell's two interfaces", "chemical_potentials_against_the_elements_eV": {"Al": -0.27, "Sb": -0.27, "Rh": -0.73, "Ga": -0.73}, "cells": [{"contact_face": "(100)", "contact_strains_percent": [2.9, 2.9], "area_angstrom2": 38.2, "formula": "Al19Ga16Rh20Sb15", "electron_barrier_eV": 0.94, "hole_barrier_eV": 0.63, "interface_energy_J_per_m2": 0.07, "rough_electron_barriers_at_the_semiconductors_upper_and_lower_faces_from_the_field_in_its_middle_eV": [1.18, 0.71], "k_mesh": [4, 4, 1], "largest_force_eV_per_angstrom": 0.061, "relaxation_settled": true, "thickest_mixed_layer_angstrom": 0.0, "contact_atoms": 36, "contact_atoms_over_3.6_angstrom_from_the_semiconductors": 20, "structure_from_the_learned_potential": {"lattice_angstrom": [[4.37, 4.37, 0.0], [-4.37, 4.37, 0.0], [-0.733, -3.267, 37.969]], "species": ["Rh", "Rh", "Rh", "Rh", "Ga", "Ga", "Ga", "Ga", "Rh", "Rh", "Rh", "Rh", "Al", "Al", "Al", "Sb", "Sb", "Sb", "Al", "Al", "Sb", "Sb", "Al", "Al", "Sb", "Sb", "Al", "Al", "Sb", "Sb", "Al", "Al", "Sb", "Sb", "Al", "Al", "Sb", "Sb", "Al", "Al", "Sb", "Sb", "Al", "Al", "Al", "Al", "Rh", "Rh", "Rh", "Rh", "Ga", "Ga", "Ga", "Ga", "Rh", "Rh", "Rh", "Rh", "Ga", "Ga", "Ga", "Ga", "Rh", "Rh", "Rh", "Rh", "Ga", "Ga", "Ga", "Ga"], "cartesian_positions_angstrom": [[1.836, 2.178, -16.993], [4.024, 4.367, -16.961], [-0.343, 4.363, -16.961], [1.834, 6.552, -16.936], [-0.347, 6.551, -15.527], [1.848, 4.378, -15.506], [-2.522, 4.357, -15.506], [-0.363, 2.183, -15.501], [1.822, 2.184, -14.077], [4.04, 4.386, -13.993], [-0.33, 4.352, -13.992], [1.831, 6.555, -13.921], [-0.392, 6.554, -12.804], [-2.512, 4.423, -12.626], [1.858, 4.317, -12.625], [-0.386, 2.186, -12.221], [2.218, 3.701, -10.001], [-2.156, 5.05, -10.001], [-4.344, 4.387, -8.53], [0.026, 4.356, -8.533], [-0.057, 2.187, -6.959], [0.061, 6.556, -6.978], [-2.185, 2.185, -5.408], [2.185, 2.185, -5.408], [-2.185, 4.37, -3.863], [2.185, 4.37, -3.863], [0.0, 0.0, -2.318], [0.0, 4.37, -2.318], [0.0, 2.185, -0.772], [0.0, 6.555, -0.772], [2.185, 6.555, 0.772], [2.185, 2.185, 0.772], [-2.185, 4.37, 2.318], [2.185, 4.37, 2.318], [0.0, 0.0, 3.863], [0.0, 4.37, 3.863], [0.0, 2.185, 5.408], [0.0, 6.555, 5.408], [-2.186, 2.18, 6.969], [2.184, 2.18, 6.969], [2.193, 4.364, 8.504], [-2.177, 4.365, 8.504], [-3.261, 5.379, 10.813], [-1.086, 3.361, 10.812], [3.283, 3.361, 10.812], [1.109, 5.378, 10.813], [-1.06, 1.146, 12.211], [-1.06, 5.516, 12.211], [1.081, 3.225, 12.213], [1.08, 7.595, 12.21], [-3.253, 5.432, 13.711], [-1.094, 3.307, 13.71], [3.276, 3.307, 13.71], [1.117, 5.432, 13.711], [-1.08, 1.1, 15.18], [-1.079, 5.469, 15.18], [1.101, 3.269, 15.185], [-3.271, 3.269, 15.176], [-3.264, 5.46, 16.634], [-1.082, 3.283, 16.633], [-1.083, 7.654, 16.634], [1.107, 5.459, 16.634], [-3.266, 3.279, 18.079], [-1.079, 1.096, 18.094], [-1.08, 5.466, 18.094], [1.104, 3.279, 18.106], [-3.262, 5.465, 19.546], [-1.082, 3.283, 19.545], [-1.08, 7.652, 19.545], [1.108, 5.467, 19.546]]}, "structure_relaxed_in_r2scan": {"lattice_angstrom": [[4.37, 4.37, 0.0], [-4.37, 4.37, 0.0], [-0.745, -3.273, 37.927]], "species": ["Rh", "Rh", "Rh", "Rh", "Ga", "Ga", "Ga", "Ga", "Rh", "Rh", "Rh", "Rh", "Al", "Al", "Al", "Sb", "Sb", "Sb", "Al", "Al", "Sb", "Sb", "Al", "Al", "Sb", "Sb", "Al", "Al", "Sb", "Sb", "Al", "Al", "Sb", "Sb", "Al", "Al", "Sb", "Sb", "Al", "Al", "Sb", "Sb", "Al", "Al", "Al", "Al", "Rh", "Rh", "Rh", "Rh", "Ga", "Ga", "Ga", "Ga", "Rh", "Rh", "Rh", "Rh", "Ga", "Ga", "Ga", "Ga", "Rh", "Rh", "Rh", "Rh", "Ga", "Ga", "Ga", "Ga"], "cartesian_positions_angstrom": [[1.84, 2.18, -16.966], [4.028, 4.381, -16.944], [-0.34, 4.359, -16.944], [1.84, 6.551, -16.936], [-0.336, 6.554, -15.496], [1.862, 4.378, -15.478], [-2.509, 4.358, -15.478], [-0.347, 2.184, -15.468], [1.846, 2.184, -14.048], [4.071, 4.393, -13.992], [-0.301, 4.345, -13.994], [1.854, 6.554, -13.962], [-0.348, 6.554, -12.779], [-2.488, 4.404, -12.616], [1.881, 4.334, -12.618], [-0.351, 2.184, -12.189], [2.197, 3.721, -9.983], [-2.174, 5.021, -9.982], [-4.356, 4.375, -8.517], [0.014, 4.366, -8.518], [-0.059, 2.186, -6.955], [0.049, 6.555, -6.958], [-2.185, 2.185, -5.408], [2.185, 2.185, -5.408], [-2.185, 4.37, -3.863], [2.185, 4.37, -3.863], [0.0, 0.0, -2.318], [0.0, 4.37, -2.318], [0.0, 2.185, -0.772], [0.0, 6.555, -0.772], [2.185, 6.555, 0.772], [2.185, 2.185, 0.772], [-2.185, 4.37, 2.318], [2.185, 4.37, 2.318], [0.0, 0.0, 3.863], [0.0, 4.37, 3.863], [0.0, 2.185, 5.408], [0.0, 6.555, 5.408], [-2.185, 2.183, 6.959], [2.186, 2.183, 6.958], [2.191, 4.368, 8.515], [-2.179, 4.368, 8.516], [-3.274, 5.397, 10.8], [-1.075, 3.345, 10.799], [3.295, 3.345, 10.799], [1.098, 5.397, 10.799], [-1.066, 1.141, 12.194], [-1.065, 5.509, 12.194], [1.086, 3.231, 12.195], [1.088, 7.6, 12.19], [-3.256, 5.438, 13.7], [-1.09, 3.305, 13.702], [3.278, 3.305, 13.697], [1.113, 5.435, 13.7], [-1.075, 1.099, 15.166], [-1.076, 5.478, 15.166], [1.101, 3.268, 15.17], [-3.272, 3.268, 15.157], [-3.262, 5.458, 16.619], [-1.083, 3.285, 16.611], [-1.084, 7.655, 16.625], [1.108, 5.459, 16.619], [-3.265, 3.275, 18.063], [-1.077, 1.102, 18.077], [-1.076, 5.466, 18.077], [1.099, 3.276, 18.081], [-3.265, 5.461, 19.538], [-1.086, 3.283, 19.541], [-1.083, 7.653, 19.534], [1.105, 5.464, 19.538]]}}, {"contact_face": "(100)", "contact_strains_percent": [-3.0, -3.0], "area_angstrom2": 76.4, "formula": "Al36Ga32Rh38Sb32", "electron_barrier_eV": 1.22, "hole_barrier_eV": 0.35, "interface_energy_J_per_m2": 0.39, "rough_electron_barriers_at_the_semiconductors_upper_and_lower_faces_from_the_field_in_its_middle_eV": [1.32, 1.12], "k_mesh": [4, 4, 1], "largest_force_eV_per_angstrom": 0.084, "relaxation_settled": true, "thickest_mixed_layer_angstrom": 1.5, "contact_atoms": 70, "contact_atoms_over_3.6_angstrom_from_the_semiconductors": 32, "structure_from_the_learned_potential": {"lattice_angstrom": [[8.74, 0.0, 0.0], [0.0, 8.74, 0.0], [-3.408, -3.919, 37.26]], "species": ["Ga", "Ga", "Ga", "Ga", "Ga", "Ga", "Ga", "Ga", "Ga", "Rh", "Rh", "Rh", "Rh", "Rh", "Rh", "Rh", "Rh", "Rh", "Ga", "Al", "Ga", "Ga", "Ga", "Al", "Ga", "Al", "Al", "Rh", "Sb", "Sb", "Sb", "Sb", "Al", "Al", "Al", "Al", "Sb", "Sb", "Sb", "Sb", "Al", "Al", "Al", "Al", "Sb", "Sb", "Sb", "Sb", "Al", "Al", "Al", "Al", "Sb", "Sb", "Sb", "Sb", "Al", "Al", "Al", "Al", "Sb", "Sb", "Sb", "Sb", "Al", "Al", "Al", "Al", "Sb", "Sb", "Sb", "Sb", "Al", "Al", "Al", "Al", "Sb", "Sb", "Sb", "Sb", "Sb", "Al", "Al", "Rh", "Sb", "Sb", "Sb", "Al", "Al", "Al", "Al", "Al", "Al", "Rh", "Rh", "Rh", "Rh", "Rh", "Rh", "Rh", "Rh", "Rh", "Ga", "Ga", "Ga", "Ga", "Ga", "Ga", "Ga", "Ga", "Ga", "Rh", "Rh", "Rh", "Rh", "Rh", "Rh", "Rh", "Rh", "Rh", "Ga", "Ga", "Ga", "Ga", "Ga", "Ga", "Ga", "Ga", "Ga", "Rh", "Rh", "Rh", "Rh", "Rh", "Rh", "Rh", "Rh", "Rh"], "cartesian_positions_angstrom": [[4.117, 6.731, -15.638], [4.117, 0.886, -15.631], [4.118, 3.834, -15.614], [1.129, 0.875, -15.615], [1.129, 3.843, -15.593], [1.122, 6.731, -15.586], [7.033, 0.871, -15.568], [7.034, 3.855, -15.546], [7.04, 6.731, -15.52], [2.628, 2.357, -14.194], [2.623, 8.162, -14.146], [2.626, 5.294, -14.102], [5.567, 2.366, -14.028], [5.563, 8.182, -13.972], [5.558, 5.281, -13.935], [8.438, 2.359, -13.955], [8.464, 8.146, -13.803], [8.471, 5.322, -13.751], [4.052, 6.741, -12.556], [4.048, 3.77, -12.553], [4.093, 0.92, -12.507], [1.21, 0.893, -12.522], [1.212, 3.811, -12.488], [6.966, 3.788, -12.477], [6.97, 0.946, -12.39], [1.337, 6.743, -12.305], [6.936, 6.706, -12.206], [2.619, 2.321, -11.179], [6.642, 8.522, -10.055], [6.612, 4.618, -10.029], [2.12, 8.577, -10.048], [2.112, 4.692, -9.98], [4.383, 8.694, -8.584], [4.382, 4.375, -8.584], [8.708, 4.391, -8.443], [8.74, 8.722, -8.446], [4.379, 6.541, -6.966], [4.368, 2.168, -7.031], [-0.004, 6.559, -6.892], [0.003, 2.186, -6.948], [6.555, 2.185, -5.408], [6.555, 6.555, -5.408], [2.185, 2.185, -5.408], [2.185, 6.555, -5.408], [6.555, 4.37, -3.863], [6.555, 0.0, -3.863], [2.185, 4.37, -3.863], [2.185, 0.0, -3.863], [0.0, 0.0, -2.318], [0.0, 4.37, -2.318], [4.37, 0.0, -2.318], [4.37, 4.37, -2.318], [0.0, 2.185, -0.772], [0.0, 6.555, -0.772], [4.37, 2.185, -0.772], [4.37, 6.555, -0.772], [2.185, 6.555, 0.772], [2.185, 2.185, 0.772], [6.555, 6.555, 0.772], [6.555, 2.185, 0.772], [2.185, 0.0, 2.318], [2.185, 4.37, 2.318], [6.555, 0.0, 2.318], [6.555, 4.37, 2.318], [4.37, 4.37, 3.863], [4.37, 0.0, 3.863], [0.0, 4.37, 3.863], [0.0, 0.0, 3.863], [4.37, 6.555, 5.408], [4.37, 2.185, 5.408], [0.0, 6.555, 5.408], [0.0, 2.185, 5.408], [6.565, 2.001, 7.033], [6.549, 6.546, 6.965], [2.171, 2.182, 6.929], [2.2, 6.616, 6.925], [1.613, 0.029, 8.385], [2.41, 4.421, 8.421], [6.724, 4.3, 8.436], [6.599, 8.533, 8.834], [3.967, 0.747, 9.73], [0.224, 4.811, 9.868], [4.623, 4.841, 9.995], [5.094, 7.221, 10.891], [0.66, 8.504, 11.839], [6.367, 2.833, 11.86], [0.768, 2.856, 11.856], [3.646, 2.865, 12.248], [0.631, 5.725, 12.295], [6.506, 5.784, 12.315], [6.511, 8.589, 12.339], [3.655, 5.751, 12.326], [3.659, 8.612, 12.339], [2.152, 1.357, 13.692], [2.142, 4.275, 13.723], [8.008, 1.346, 13.734], [7.954, 4.229, 13.748], [2.127, 7.185, 13.784], [5.072, 1.383, 13.823], [7.984, 7.172, 13.87], [5.061, 7.188, 13.91], [5.073, 4.26, 13.933], [0.687, 2.805, 15.367], [0.692, 8.669, 15.376], [0.682, 5.696, 15.379], [3.571, 8.668, 15.373], [3.568, 2.797, 15.38], [3.572, 5.716, 15.388], [6.544, 8.67, 15.398], [6.55, 2.79, 15.408], [6.544, 5.711, 15.415], [2.136, 4.263, 16.939], [5.051, 7.188, 16.935], [2.138, 7.185, 16.943], [2.136, 1.356, 16.957], [7.976, 4.261, 16.969], [5.052, 1.353, 16.944], [7.977, 7.184, 16.978], [7.98, 1.353, 16.979], [5.05, 4.266, 16.972], [3.598, 8.637, 18.519], [3.597, 5.733, 18.512], [3.597, 2.808, 18.519], [0.7, 8.638, 18.545], [0.7, 5.728, 18.533], [0.698, 2.809, 18.537], [6.499, 8.638, 18.525], [6.5, 5.732, 18.518], [6.503, 2.806, 18.523], [2.158, 7.182, 20.106], [2.16, 4.265, 20.094], [2.162, 1.357, 20.118], [7.963, 7.182, 20.076], [7.962, 4.267, 20.055], [7.961, 1.354, 20.08], [5.044, 7.184, 20.103], [5.045, 4.262, 20.088], [5.045, 1.358, 20.105]]}, "structure_relaxed_in_r2scan": {"lattice_angstrom": [[8.74, 0.0, 0.0], [0.0, 8.74, 0.0], [-3.387, -3.921, 37.272]], "species": ["Ga", "Ga", "Ga", "Ga", "Ga", "Ga", "Ga", "Ga", "Ga", "Rh", "Rh", "Rh", "Rh", "Rh", "Rh", "Rh", "Rh", "Rh", "Ga", "Al", "Ga", "Ga", "Ga", "Al", "Ga", "Al", "Al", "Rh", "Sb", "Sb", "Sb", "Sb", "Al", "Al", "Al", "Al", "Sb", "Sb", "Sb", "Sb", "Al", "Al", "Al", "Al", "Sb", "Sb", "Sb", "Sb", "Al", "Al", "Al", "Al", "Sb", "Sb", "Sb", "Sb", "Al", "Al", "Al", "Al", "Sb", "Sb", "Sb", "Sb", "Al", "Al", "Al", "Al", "Sb", "Sb", "Sb", "Sb", "Al", "Al", "Al", "Al", "Sb", "Sb", "Sb", "Sb", "Sb", "Al", "Al", "Rh", "Sb", "Sb", "Sb", "Al", "Al", "Al", "Al", "Al", "Al", "Rh", "Rh", "Rh", "Rh", "Rh", "Rh", "Rh", "Rh", "Rh", "Ga", "Ga", "Ga", "Ga", "Ga", "Ga", "Ga", "Ga", "Ga", "Rh", "Rh", "Rh", "Rh", "Rh", "Rh", "Rh", "Rh", "Rh", "Ga", "Ga", "Ga", "Ga", "Ga", "Ga", "Ga", "Ga", "Ga", "Rh", "Rh", "Rh", "Rh", "Rh", "Rh", "Rh", "Rh", "Rh"], "cartesian_positions_angstrom": [[4.099, 6.732, -15.624], [4.095, 0.884, -15.648], [4.099, 3.838, -15.617], [1.107, 0.875, -15.626], [1.108, 3.846, -15.602], [1.091, 6.73, -15.577], [7.02, 0.866, -15.556], [7.022, 3.862, -15.529], [7.018, 6.729, -15.49], [2.606, 2.359, -14.235], [2.6, 8.173, -14.179], [2.605, 5.292, -14.129], [5.548, 2.36, -14.051], [5.54, 8.188, -13.954], [5.533, 5.281, -13.905], [8.425, 2.364, -13.958], [8.435, 8.156, -13.796], [8.452, 5.322, -13.74], [4.019, 6.74, -12.548], [4.012, 3.762, -12.608], [4.06, 0.922, -12.564], [1.184, 0.892, -12.524], [1.196, 3.81, -12.493], [6.948, 3.771, -12.481], [6.957, 0.964, -12.396], [1.32, 6.744, -12.311], [6.925, 6.687, -12.168], [2.624, 2.313, -11.186], [6.659, 8.577, -10.076], [6.647, 4.542, -10.031], [2.161, 8.614, -10.073], [2.144, 4.686, -10.02], [4.409, 8.713, -8.57], [4.406, 4.364, -8.578], [8.756, 4.38, -8.439], [8.772, 8.725, -8.45], [4.379, 6.541, -6.978], [4.376, 2.173, -7.01], [-0.004, 6.556, -6.905], [0.006, 2.18, -6.942], [6.555, 2.185, -5.408], [6.555, 6.555, -5.408], [2.185, 2.185, -5.408], [2.185, 6.555, -5.408], [6.555, 4.37, -3.863], [6.555, 0.0, -3.863], [2.185, 4.37, -3.863], [2.185, 0.0, -3.863], [0.0, 0.0, -2.318], [0.0, 4.37, -2.318], [4.37, 0.0, -2.318], [4.37, 4.37, -2.318], [0.0, 2.185, -0.772], [0.0, 6.555, -0.772], [4.37, 2.185, -0.772], [4.37, 6.555, -0.772], [2.185, 6.555, 0.772], [2.185, 2.185, 0.772], [6.555, 6.555, 0.772], [6.555, 2.185, 0.772], [2.185, 0.0, 2.318], [2.185, 4.37, 2.318], [6.555, 0.0, 2.318], [6.555, 4.37, 2.318], [4.37, 4.37, 3.863], [4.37, 0.0, 3.863], [0.0, 4.37, 3.863], [0.0, 0.0, 3.863], [4.37, 6.555, 5.408], [4.37, 2.185, 5.408], [0.0, 6.555, 5.408], [0.0, 2.185, 5.408], [6.572, 2.022, 7.041], [6.551, 6.565, 6.95], [2.17, 2.166, 6.914], [2.195, 6.623, 6.924], [1.609, 0.032, 8.404], [2.406, 4.403, 8.406], [6.72, 4.331, 8.423], [6.636, 8.551, 8.797], [3.988, 0.715, 9.749], [0.222, 4.849, 9.849], [4.604, 4.901, 9.958], [5.143, 7.213, 10.94], [0.632, 8.49, 11.86], [6.354, 2.835, 11.889], [0.709, 2.871, 11.867], [3.654, 2.874, 12.216], [0.626, 5.742, 12.296], [6.492, 5.776, 12.378], [6.508, 8.589, 12.413], [3.682, 5.754, 12.342], [3.684, 8.6, 12.341], [2.136, 1.353, 13.568], [2.144, 4.273, 13.679], [8.014, 1.349, 13.77], [7.95, 4.22, 13.779], [2.135, 7.19, 13.786], [5.076, 1.385, 13.845], [7.983, 7.169, 13.948], [5.06, 7.188, 13.97], [5.076, 4.271, 13.98], [0.715, 2.803, 15.364], [0.712, 8.682, 15.372], [0.697, 5.678, 15.387], [3.556, 8.687, 15.37], [3.54, 2.789, 15.358], [3.558, 5.709, 15.396], [6.538, 8.669, 15.437], [6.549, 2.787, 15.418], [6.542, 5.71, 15.46], [2.144, 4.259, 16.948], [5.042, 7.182, 16.971], [2.138, 7.188, 16.941], [2.134, 1.355, 16.97], [7.979, 4.252, 16.983], [5.042, 1.362, 16.931], [7.985, 7.185, 17.008], [7.984, 1.351, 16.996], [5.046, 4.263, 16.992], [3.597, 8.647, 18.534], [3.591, 5.726, 18.527], [3.588, 2.8, 18.536], [0.717, 8.645, 18.556], [0.713, 5.716, 18.536], [0.717, 2.807, 18.554], [6.49, 8.644, 18.53], [6.497, 5.727, 18.528], [6.497, 2.798, 18.523], [2.16, 7.181, 20.116], [2.168, 4.263, 20.137], [2.168, 1.359, 20.174], [7.969, 7.182, 20.052], [7.965, 4.259, 20.049], [7.966, 1.355, 20.082], [5.044, 7.185, 20.125], [5.048, 4.256, 20.098], [5.049, 1.363, 20.121]]}}, {"contact_face": "(110)", "contact_strains_percent": [2.9, -3.0], "area_angstrom2": 76.4, "formula": "Al32Ga36Rh42Sb28", "electron_barrier_eV": 1.0, "hole_barrier_eV": 0.58, "interface_energy_J_per_m2": 0.43, "depth_of_the_deepest_atom_whose_bonding_differs_from_the_bulks_angstrom": 4.5, "k_mesh": [4, 2, 1], "largest_force_eV_per_angstrom": 0.055, "relaxation_settled": true, "thickest_mixed_layer_angstrom": 0.2, "contact_atoms": 78, "contact_atoms_over_3.6_angstrom_from_the_semiconductors": 38, "structure_from_the_learned_potential": {"lattice_angstrom": [[4.37, 4.37, 0.0], [-8.74, 8.74, 0.0], [1.646, -5.631, 36.308]], "species": ["Ga", "Ga", "Ga", "Ga", "Ga", "Ga", "Rh", "Rh", "Rh", "Rh", "Rh", "Rh", "Rh", "Rh", "Ga", "Rh", "Al", "Al", "Rh", "Rh", "Rh", "Ga", "Al", "Ga", "Al", "Sb", "Sb", "Sb", "Sb", "Al", "Al", "Al", "Al", "Sb", "Sb", "Sb", "Sb", "Al", "Al", "Al", "Al", "Sb", "Sb", "Sb", "Sb", "Al", "Al", "Al", "Al", "Sb", "Sb", "Sb", "Sb", "Al", "Al", "Al", "Al", "Sb", "Sb", "Sb", "Sb", "Al", "Al", "Al", "Al", "Sb", "Sb", "Sb", "Sb", "Al", "Al", "Al", "Al", "Sb", "Sb", "Sb", "Sb", "Al", "Ga", "Rh", "Al", "Ga", "Rh", "Rh", "Al", "Rh", "Al", "Ga", "Rh", "Rh", "Rh", "Rh", "Rh", "Rh", "Rh", "Rh", "Ga", "Ga", "Ga", "Ga", "Ga", "Ga", "Rh", "Ga", "Rh", "Ga", "Rh", "Ga", "Rh", "Ga", "Rh", "Ga", "Rh", "Ga", "Rh", "Ga", "Rh", "Ga", "Rh", "Ga", "Rh", "Ga", "Rh", "Ga", "Rh", "Ga", "Rh", "Ga", "Rh", "Ga", "Rh", "Ga", "Rh", "Ga", "Rh", "Ga", "Rh", "Ga"], "cartesian_positions_angstrom": [[-3.502, 12.064, -14.713], [-2.759, 6.948, -14.699], [-5.696, 9.868, -14.693], [-0.581, 9.124, -14.69], [2.329, 6.223, -14.648], [0.135, 4.038, -14.627], [-5.342, 7.348, -14.784], [-3.141, 9.489, -14.779], [-2.397, 4.382, -14.764], [2.676, 3.668, -14.757], [-0.209, 6.568, -14.701], [0.503, 1.504, -14.682], [-3.824, 5.867, -12.744], [-4.554, 10.998, -12.697], [-1.954, 10.552, -12.661], [-1.687, 8.018, -12.599], [-4.209, 8.413, -12.603], [0.841, 7.688, -12.573], [1.285, 5.096, -12.562], [-0.985, 2.971, -12.57], [-6.723, 8.723, -12.55], [3.806, 4.772, -12.525], [1.604, 2.562, -12.521], [-1.265, 5.541, -12.415], [-3.325, 11.515, -10.626], [-2.098, 8.983, -10.115], [-2.056, 3.504, -10.036], [-6.496, 9.566, -10.017], [2.0, 4.985, -9.984], [4.33, 4.381, -8.598], [-4.333, 8.752, -8.571], [-4.314, 4.304, -8.576], [-0.05, 4.315, -8.398], [0.015, 2.116, -6.912], [-0.045, 6.553, -6.938], [-4.342, 6.531, -7.029], [-4.361, 10.935, -6.975], [-2.185, 10.925, -5.408], [2.185, 2.185, -5.408], [-2.185, 2.185, -5.408], [-2.185, 6.555, -5.408], [-6.555, 8.74, -3.863], [2.185, 4.37, -3.863], [-2.185, 4.37, -3.863], [-2.185, 8.74, -3.863], [0.0, 8.74, -2.318], [-4.37, 8.74, -2.318], [0.0, 0.0, -2.318], [0.0, 4.37, -2.318], [-4.37, 6.555, -0.772], [-4.37, 10.925, -0.772], [0.0, 2.185, -0.772], [0.0, 6.555, -0.772], [-2.185, 2.185, 0.772], [-2.185, 6.555, 0.772], [-2.185, 10.925, 0.772], [2.185, 2.185, 0.772], [-2.185, 4.37, 2.318], [-2.185, 8.74, 2.318], [-6.555, 8.74, 2.318], [2.185, 4.37, 2.318], [0.0, 0.0, 3.863], [0.0, 4.37, 3.863], [-4.37, 4.37, 3.863], [-4.37, 8.74, 3.863], [0.0, 2.185, 5.408], [0.0, 6.555, 5.408], [-4.37, 6.555, 5.408], [-4.37, 10.925, 5.408], [-2.16, 10.874, 6.998], [2.179, 2.151, 7.008], [-2.21, 2.223, 7.025], [-2.174, 6.604, 6.906], [1.381, 4.31, 8.462], [-2.827, 4.532, 8.453], [-1.361, 8.633, 8.502], [-6.801, 8.654, 8.551], [-0.582, 1.162, 9.066], [-3.354, 7.823, 10.867], [2.208, 4.548, 10.997], [-0.372, 4.961, 10.974], [-2.58, 2.756, 10.979], [-0.788, 7.542, 11.023], [-2.911, 5.272, 11.02], [-5.493, 5.727, 11.028], [-5.833, 8.251, 11.039], [-6.219, 10.777, 11.053], [-8.362, 8.52, 11.103], [-0.064, 2.379, 11.14], [-3.676, 10.388, 11.189], [0.685, 6.054, 13.135], [-4.385, 6.772, 13.156], [-2.198, 8.96, 13.215], [-1.48, 3.883, 13.211], [-7.301, 9.702, 13.227], [-5.158, 11.904, 13.235], [-1.852, 6.427, 13.08], [-4.038, 4.231, 13.101], [-6.936, 7.144, 13.139], [-4.76, 9.322, 13.145], [1.063, 3.517, 13.142], [-1.132, 1.324, 13.16], [-2.953, 5.338, 15.27], [-3.302, 7.878, 15.266], [-0.032, 2.415, 15.298], [-0.4, 4.969, 15.263], [-5.847, 8.226, 15.276], [-6.224, 10.79, 15.294], [-0.747, 7.5, 15.27], [-5.493, 5.685, 15.263], [2.135, 4.619, 15.288], [-2.584, 2.787, 15.262], [-3.68, 10.432, 15.287], [-8.405, 8.608, 15.293], [-1.49, 3.873, 17.377], [-1.857, 6.425, 17.368], [-7.311, 9.694, 17.386], [1.06, 3.51, 17.384], [-4.406, 6.789, 17.378], [-4.765, 9.333, 17.387], [0.69, 6.065, 17.38], [-4.042, 4.242, 17.367], [-5.132, 11.886, 17.388], [-1.125, 1.325, 17.386], [-2.218, 8.97, 17.372], [-6.949, 7.147, 17.387], [-0.015, 2.404, 19.484], [-0.4, 4.967, 19.469], [-5.868, 8.248, 19.49], [-6.214, 10.787, 19.501], [-2.948, 5.332, 19.461], [-3.318, 7.881, 19.495], [2.147, 4.605, 19.476], [-2.584, 2.784, 19.467], [-3.66, 10.412, 19.485], [-8.405, 8.598, 19.498], [-0.782, 7.536, 19.472], [-5.499, 5.699, 19.494]]}, "structure_relaxed_in_r2scan": {"lattice_angstrom": [[4.37, 4.37, 0.0], [-8.74, 8.74, 0.0], [1.651, -5.63, 36.328]], "species": ["Ga", "Ga", "Ga", "Ga", "Ga", "Ga", "Rh", "Rh", "Rh", "Rh", "Rh", "Rh", "Rh", "Rh", "Ga", "Rh", "Al", "Al", "Rh", "Rh", "Rh", "Ga", "Al", "Ga", "Al", "Sb", "Sb", "Sb", "Sb", "Al", "Al", "Al", "Al", "Sb", "Sb", "Sb", "Sb", "Al", "Al", "Al", "Al", "Sb", "Sb", "Sb", "Sb", "Al", "Al", "Al", "Al", "Sb", "Sb", "Sb", "Sb", "Al", "Al", "Al", "Al", "Sb", "Sb", "Sb", "Sb", "Al", "Al", "Al", "Al", "Sb", "Sb", "Sb", "Sb", "Al", "Al", "Al", "Al", "Sb", "Sb", "Sb", "Sb", "Al", "Ga", "Rh", "Al", "Ga", "Rh", "Rh", "Al", "Rh", "Al", "Ga", "Rh", "Rh", "Rh", "Rh", "Rh", "Rh", "Rh", "Rh", "Ga", "Ga", "Ga", "Ga", "Ga", "Ga", "Rh", "Ga", "Rh", "Ga", "Rh", "Ga", "Rh", "Ga", "Rh", "Ga", "Rh", "Ga", "Rh", "Ga", "Rh", "Ga", "Rh", "Ga", "Rh", "Ga", "Rh", "Ga", "Rh", "Ga", "Rh", "Ga", "Rh", "Ga", "Rh", "Ga", "Rh", "Ga", "Rh", "Ga", "Rh", "Ga"], "cartesian_positions_angstrom": [[-3.517, 12.061, -14.691], [-2.767, 6.957, -14.685], [-5.696, 9.877, -14.677], [-0.586, 9.126, -14.678], [2.324, 6.227, -14.63], [0.131, 4.038, -14.605], [-5.361, 7.363, -14.794], [-3.149, 9.495, -14.773], [-2.392, 4.381, -14.775], [2.667, 3.678, -14.774], [-0.218, 6.581, -14.696], [0.504, 1.491, -14.693], [-3.834, 5.876, -12.75], [-4.57, 10.981, -12.66], [-1.957, 10.556, -12.656], [-1.679, 8.03, -12.587], [-4.208, 8.401, -12.597], [0.842, 7.706, -12.564], [1.284, 5.103, -12.561], [-0.983, 2.953, -12.58], [-6.731, 8.74, -12.555], [3.794, 4.752, -12.504], [1.588, 2.572, -12.54], [-1.293, 5.53, -12.44], [-3.31, 11.556, -10.613], [-2.101, 9.012, -10.093], [-2.038, 3.482, -10.0], [-6.477, 9.633, -10.029], [1.992, 4.999, -9.959], [4.329, 4.387, -8.608], [-4.337, 8.742, -8.586], [-4.293, 4.307, -8.581], [-0.048, 4.313, -8.366], [0.017, 2.108, -6.899], [-0.035, 6.559, -6.925], [-4.344, 6.53, -7.025], [-4.368, 10.926, -6.98], [-2.185, 10.925, -5.408], [2.185, 2.185, -5.408], [-2.185, 2.185, -5.408], [-2.185, 6.555, -5.408], [-6.555, 8.74, -3.863], [2.185, 4.37, -3.863], [-2.185, 4.37, -3.863], [-2.185, 8.74, -3.863], [0.0, 8.74, -2.318], [-4.37, 8.74, -2.318], [0.0, 0.0, -2.318], [0.0, 4.37, -2.318], [-4.37, 6.555, -0.772], [-4.37, 10.925, -0.772], [0.0, 2.185, -0.772], [0.0, 6.555, -0.772], [-2.185, 2.185, 0.772], [-2.185, 6.555, 0.772], [-2.185, 10.925, 0.772], [2.185, 2.185, 0.772], [-2.185, 4.37, 2.318], [-2.185, 8.74, 2.318], [-6.555, 8.74, 2.318], [2.185, 4.37, 2.318], [0.0, 0.0, 3.863], [0.0, 4.37, 3.863], [-4.37, 4.37, 3.863], [-4.37, 8.74, 3.863], [0.0, 2.185, 5.408], [0.0, 6.555, 5.408], [-4.37, 6.555, 5.408], [-4.37, 10.925, 5.408], [-2.162, 10.858, 7.003], [2.181, 2.15, 7.018], [-2.21, 2.214, 7.042], [-2.171, 6.604, 6.891], [1.3, 4.278, 8.48], [-2.841, 4.533, 8.432], [-1.335, 8.622, 8.471], [-6.831, 8.657, 8.534], [-0.63, 1.147, 9.05], [-3.348, 7.849, 10.892], [2.195, 4.55, 10.999], [-0.384, 4.973, 10.984], [-2.566, 2.763, 10.952], [-0.771, 7.538, 11.038], [-2.92, 5.274, 11.022], [-5.518, 5.72, 11.017], [-5.848, 8.241, 11.034], [-6.216, 10.769, 11.049], [-8.37, 8.52, 11.097], [-0.052, 2.397, 11.105], [-3.691, 10.393, 11.196], [0.698, 6.055, 13.136], [-4.396, 6.777, 13.146], [-2.201, 8.955, 13.222], [-1.488, 3.89, 13.221], [-7.31, 9.709, 13.222], [-5.173, 11.92, 13.242], [-1.854, 6.428, 13.059], [-4.043, 4.236, 13.084], [-6.941, 7.147, 13.128], [-4.773, 9.328, 13.136], [1.054, 3.517, 13.121], [-1.131, 1.335, 13.134], [-2.966, 5.344, 15.274], [-3.31, 7.877, 15.257], [-0.035, 2.42, 15.301], [-0.402, 4.974, 15.257], [-5.849, 8.227, 15.278], [-6.228, 10.795, 15.288], [-0.745, 7.495, 15.273], [-5.497, 5.691, 15.251], [2.13, 4.625, 15.304], [-2.589, 2.788, 15.26], [-3.687, 10.438, 15.284], [-8.409, 8.611, 15.285], [-1.491, 3.877, 17.38], [-1.862, 6.426, 17.374], [-7.314, 9.697, 17.386], [1.06, 3.512, 17.399], [-4.413, 6.794, 17.394], [-4.769, 9.337, 17.389], [0.686, 6.066, 17.396], [-4.045, 4.244, 17.372], [-5.135, 11.89, 17.403], [-1.127, 1.328, 17.4], [-2.219, 8.972, 17.362], [-6.954, 7.149, 17.39], [-0.016, 2.406, 19.497], [-0.404, 4.968, 19.493], [-5.876, 8.262, 19.502], [-6.217, 10.791, 19.525], [-2.95, 5.331, 19.472], [-3.32, 7.884, 19.509], [2.146, 4.612, 19.497], [-2.585, 2.789, 19.488], [-3.653, 10.409, 19.489], [-8.405, 8.604, 19.521], [-0.789, 7.54, 19.473], [-5.503, 5.7, 19.512]]}}, {"contact_face": "(110)", "contact_strains_percent": [2.9, -3.0], "area_angstrom2": 76.4, "formula": "Al36Ga41Rh43Sb33", "electron_barrier_eV": 0.93, "hole_barrier_eV": 0.64, "interface_energy_J_per_m2": 0.54, "rough_electron_barriers_at_the_semiconductors_upper_and_lower_faces_from_the_field_in_its_middle_eV": [1.15, 0.71], "k_mesh": [4, 4, 1], "largest_force_eV_per_angstrom": 0.1, "relaxation_settled": true, "thickest_mixed_layer_angstrom": 1.3, "contact_atoms": 84, "contact_atoms_over_3.6_angstrom_from_the_semiconductors": 56, "structure_from_the_learned_potential": {"lattice_angstrom": [[8.74, 0.0, 0.0], [0.0, 8.74, 0.0], [-4.316, 3.635, 40.961]], "species": ["Ga", "Ga", "Ga", "Ga", "Ga", "Ga", "Rh", "Rh", "Rh", "Rh", "Rh", "Rh", "Ga", "Rh", "Al", "Ga", "Ga", "Ga", "Rh", "Rh", "Rh", "Rh", "Ga", "Rh", "Al", "Al", "Al", "Sb", "Sb", "Sb", "Sb", "Al", "Al", "Al", "Al", "Sb", "Sb", "Sb", "Sb", "Al", "Al", "Al", "Al", "Sb", "Sb", "Sb", "Sb", "Al", "Al", "Al", "Al", "Sb", "Sb", "Sb", "Sb", "Al", "Al", "Al", "Al", "Sb", "Sb", "Sb", "Sb", "Al", "Al", "Al", "Al", "Sb", "Sb", "Sb", "Sb", "Al", "Al", "Al", "Al", "Sb", "Sb", "Sb", "Sb", "Al", "Al", "Al", "Al", "Sb", "Sb", "Sb", "Sb", "Sb", "Al", "Al", "Al", "Al", "Rh", "Ga", "Rh", "Ga", "Ga", "Ga", "Ga", "Ga", "Rh", "Rh", "Rh", "Rh", "Rh", "Rh", "Rh", "Rh", "Rh", "Rh", "Rh", "Ga", "Ga", "Ga", "Ga", "Ga", "Ga", "Rh", "Ga", "Rh", "Ga", "Rh", "Ga", "Rh", "Ga", "Rh", "Ga", "Rh", "Ga", "Rh", "Ga", "Rh", "Ga", "Rh", "Ga", "Rh", "Ga", "Rh", "Ga", "Rh", "Ga", "Rh", "Ga", "Rh", "Ga", "Rh", "Ga", "Rh", "Ga", "Rh", "Ga", "Rh", "Ga"], "cartesian_positions_angstrom": [[6.552, 8.029, -14.974], [6.545, 5.089, -14.972], [2.163, 7.969, -14.886], [2.168, 5.16, -14.871], [6.572, 2.188, -14.887], [2.145, 2.19, -14.89], [-0.002, 6.559, -15.095], [4.327, 3.655, -15.032], [4.329, 0.726, -15.028], [4.334, 6.559, -15.064], [8.75, 0.717, -14.987], [8.751, 3.659, -14.981], [4.346, 2.208, -13.005], [6.594, 6.556, -12.966], [4.391, 5.066, -12.976], [4.387, 8.06, -12.941], [0.029, 5.182, -12.835], [0.03, 7.937, -12.833], [2.07, 0.661, -12.764], [2.086, 3.725, -12.762], [6.623, 3.675, -12.758], [6.633, 0.702, -12.754], [0.003, 2.182, -12.738], [2.769, 6.538, -11.726], [2.997, 2.18, -10.865], [5.642, 2.182, -10.87], [5.05, 6.566, -10.844], [6.614, 4.491, -10.077], [2.148, 8.518, -10.092], [2.15, 4.586, -10.095], [6.624, 8.617, -10.072], [4.351, 4.329, -8.522], [4.352, 0.056, -8.528], [0.021, 4.408, -8.491], [0.027, 8.692, -8.482], [4.376, 6.562, -6.984], [4.364, 2.19, -6.941], [-0.003, 6.548, -6.925], [0.007, 2.183, -7.002], [6.555, 2.185, -5.408], [6.555, 6.555, -5.408], [2.185, 2.185, -5.408], [2.185, 6.555, -5.408], [6.555, 4.37, -3.863], [6.555, 0.0, -3.863], [2.185, 4.37, -3.863], [2.185, 0.0, -3.863], [0.0, 0.0, -2.318], [0.0, 4.37, -2.318], [4.37, 0.0, -2.318], [4.37, 4.37, -2.318], [0.0, 2.185, -0.772], [0.0, 6.555, -0.772], [4.37, 2.185, -0.772], [4.37, 6.555, -0.772], [2.185, 6.555, 0.772], [2.185, 2.185, 0.772], [6.555, 6.555, 0.772], [6.555, 2.185, 0.772], [2.185, 0.0, 2.318], [2.185, 4.37, 2.318], [6.555, 0.0, 2.318], [6.555, 4.37, 2.318], [4.37, 4.37, 3.863], [4.37, 0.0, 3.863], [0.0, 4.37, 3.863], [0.0, 0.0, 3.863], [4.37, 6.555, 5.408], [4.37, 2.185, 5.408], [0.0, 6.555, 5.408], [0.0, 2.185, 5.408], [6.558, 2.152, 6.963], [6.558, 6.586, 6.964], [2.181, 2.14, 6.945], [2.181, 6.598, 6.946], [2.187, 4.368, 8.385], [6.586, 4.367, 8.441], [2.118, 8.74, 8.581], [6.595, 0.0, 8.602], [0.044, 4.367, 9.948], [4.346, -0.0, 10.053], [4.364, 4.366, 9.901], [8.728, 8.731, 10.276], [4.324, 6.468, 11.532], [4.324, 2.27, 11.536], [0.061, 6.39, 11.644], [0.062, 2.337, 11.638], [6.16, 0.002, 13.188], [6.631, 2.864, 13.237], [6.626, 5.884, 13.24], [2.268, 2.71, 13.27], [2.273, 6.029, 13.272], [4.576, 4.37, 13.386], [4.242, -0.002, 15.08], [2.209, 4.368, 15.197], [0.158, -0.003, 15.227], [0.107, 2.891, 15.285], [0.107, 5.847, 15.285], [4.448, 5.9, 15.327], [4.447, 2.838, 15.326], [6.758, 4.369, 15.294], [6.752, 1.462, 15.382], [6.754, 7.278, 15.384], [2.214, 1.478, 15.451], [2.215, 7.258, 15.453], [4.463, 7.288, 17.478], [4.446, 4.368, 17.491], [4.462, 1.449, 17.48], [0.093, 4.368, 17.48], [0.065, 1.455, 17.56], [0.064, 7.279, 17.562], [2.266, 2.934, 17.466], [2.267, 5.802, 17.465], [6.631, 2.92, 17.466], [6.631, 5.818, 17.466], [6.627, -0.001, 17.478], [2.257, 8.739, 17.524], [6.609, 1.457, 19.626], [0.062, -0.003, 19.618], [2.26, 1.459, 19.631], [4.438, -0.003, 19.59], [6.627, 4.369, 19.607], [0.063, 2.918, 19.603], [2.242, 4.368, 19.609], [4.438, 2.908, 19.585], [6.608, 7.278, 19.634], [0.064, 5.82, 19.605], [2.261, 7.275, 19.628], [4.438, 5.831, 19.583], [4.438, 1.455, 21.716], [6.607, -0.004, 21.749], [0.039, 1.456, 21.717], [2.243, -0.009, 21.738], [4.419, 4.372, 21.71], [6.607, 2.918, 21.742], [0.059, 4.371, 21.728], [2.243, 2.922, 21.737], [4.42, 7.275, 21.726], [6.607, 5.822, 21.743], [0.058, 7.277, 21.73], [2.243, 5.822, 21.745], [2.229, 1.456, 23.808], [4.421, -0.017, 23.835], [6.607, 1.456, 23.86], [0.048, -0.002, 23.823], [2.241, 4.378, 23.879], [4.42, 2.927, 23.829], [6.593, 4.374, 23.855], [0.048, 2.916, 23.822], [2.24, 7.272, 23.879], [4.426, 5.825, 23.871], [6.595, 7.275, 23.861], [0.043, 5.823, 23.837]]}, "structure_relaxed_in_r2scan": {"lattice_angstrom": [[8.74, 0.0, 0.0], [0.0, 8.74, 0.0], [-4.375, 3.636, 40.975]], "species": ["Ga", "Ga", "Ga", "Ga", "Ga", "Ga", "Rh", "Rh", "Rh", "Rh", "Rh", "Rh", "Ga", "Rh", "Al", "Ga", "Ga", "Ga", "Rh", "Rh", "Rh", "Rh", "Ga", "Rh", "Al", "Al", "Al", "Sb", "Sb", "Sb", "Sb", "Al", "Al", "Al", "Al", "Sb", "Sb", "Sb", "Sb", "Al", "Al", "Al", "Al", "Sb", "Sb", "Sb", "Sb", "Al", "Al", "Al", "Al", "Sb", "Sb", "Sb", "Sb", "Al", "Al", "Al", "Al", "Sb", "Sb", "Sb", "Sb", "Al", "Al", "Al", "Al", "Sb", "Sb", "Sb", "Sb", "Al", "Al", "Al", "Al", "Sb", "Sb", "Sb", "Sb", "Al", "Al", "Al", "Al", "Sb", "Sb", "Sb", "Sb", "Sb", "Al", "Al", "Al", "Al", "Rh", "Ga", "Rh", "Ga", "Ga", "Ga", "Ga", "Ga", "Rh", "Rh", "Rh", "Rh", "Rh", "Rh", "Rh", "Rh", "Rh", "Rh", "Rh", "Ga", "Ga", "Ga", "Ga", "Ga", "Ga", "Rh", "Ga", "Rh", "Ga", "Rh", "Ga", "Rh", "Ga", "Rh", "Ga", "Rh", "Ga", "Rh", "Ga", "Rh", "Ga", "Rh", "Ga", "Rh", "Ga", "Rh", "Ga", "Rh", "Ga", "Rh", "Ga", "Rh", "Ga", "Rh", "Ga", "Rh", "Ga", "Rh", "Ga", "Rh", "Ga"], "cartesian_positions_angstrom": [[6.581, 8.015, -15.002], [6.573, 5.098, -14.996], [2.189, 7.961, -14.884], [2.193, 5.171, -14.87], [6.588, 2.186, -14.878], [2.164, 2.185, -14.858], [0.039, 6.56, -15.119], [4.371, 3.651, -15.04], [4.382, 0.723, -15.033], [4.389, 6.556, -15.128], [8.752, 0.712, -15.006], [8.751, 3.664, -15.001], [4.322, 2.204, -12.985], [6.602, 6.554, -12.983], [4.346, 5.11, -13.011], [4.331, 8.009, -12.974], [0.054, 5.219, -12.819], [0.051, 7.894, -12.813], [2.025, 0.648, -12.754], [2.047, 3.733, -12.769], [6.615, 3.692, -12.77], [6.623, 0.685, -12.769], [-0.022, 2.184, -12.754], [2.734, 6.537, -11.69], [2.957, 2.179, -10.863], [5.635, 2.181, -10.868], [5.051, 6.566, -10.888], [6.631, 4.509, -10.117], [2.12, 8.529, -10.086], [2.128, 4.565, -10.085], [6.641, 8.599, -10.113], [4.337, 4.328, -8.55], [4.337, 0.054, -8.561], [0.018, 4.395, -8.487], [0.02, 8.711, -8.477], [4.386, 6.562, -6.986], [4.366, 2.188, -6.944], [-0.005, 6.551, -6.928], [-0.006, 2.186, -6.976], [6.555, 2.185, -5.408], [6.555, 6.555, -5.408], [2.185, 2.185, -5.408], [2.185, 6.555, -5.408], [6.555, 4.37, -3.863], [6.555, 0.0, -3.863], [2.185, 4.37, -3.863], [2.185, 0.0, -3.863], [0.0, 0.0, -2.318], [0.0, 4.37, -2.318], [4.37, 0.0, -2.318], [4.37, 4.37, -2.318], [0.0, 2.185, -0.772], [0.0, 6.555, -0.772], [4.37, 2.185, -0.772], [4.37, 6.555, -0.772], [2.185, 6.555, 0.772], [2.185, 2.185, 0.772], [6.555, 6.555, 0.772], [6.555, 2.185, 0.772], [2.185, 0.0, 2.318], [2.185, 4.37, 2.318], [6.555, 0.0, 2.318], [6.555, 4.37, 2.318], [4.37, 4.37, 3.863], [4.37, 0.0, 3.863], [0.0, 4.37, 3.863], [0.0, 0.0, 3.863], [4.37, 6.555, 5.408], [4.37, 2.185, 5.408], [0.0, 6.555, 5.408], [0.0, 2.185, 5.408], [6.563, 2.153, 6.969], [6.563, 6.587, 6.97], [2.18, 2.137, 6.945], [2.18, 6.603, 6.946], [2.175, 4.369, 8.365], [6.6, 4.37, 8.44], [2.135, 8.741, 8.581], [6.602, 0.001, 8.601], [0.059, 4.374, 9.96], [4.362, -0.004, 10.079], [4.358, 4.368, 9.857], [8.745, 8.743, 10.284], [4.325, 6.438, 11.519], [4.317, 2.294, 11.522], [0.074, 6.399, 11.669], [0.072, 2.35, 11.667], [6.088, 0.006, 13.298], [6.61, 2.853, 13.246], [6.602, 5.887, 13.237], [2.295, 2.72, 13.297], [2.298, 6.009, 13.292], [4.553, 4.36, 13.434], [4.105, -0.002, 14.953], [2.178, 4.368, 15.258], [0.174, 0.002, 15.241], [0.11, 2.913, 15.278], [0.109, 5.822, 15.27], [4.474, 5.913, 15.339], [4.472, 2.817, 15.34], [6.75, 4.373, 15.332], [6.843, 1.486, 15.411], [6.839, 7.25, 15.408], [2.199, 1.497, 15.466], [2.199, 7.236, 15.461], [4.446, 7.294, 17.482], [4.438, 4.368, 17.49], [4.446, 1.444, 17.49], [0.08, 4.368, 17.5], [0.064, 1.454, 17.589], [0.066, 7.282, 17.584], [2.256, 2.928, 17.476], [2.258, 5.807, 17.476], [6.621, 2.913, 17.47], [6.622, 5.825, 17.474], [6.605, -0.002, 17.451], [2.254, 8.739, 17.514], [6.603, 1.456, 19.624], [0.057, -0.006, 19.621], [2.26, 1.461, 19.638], [4.434, -0.005, 19.591], [6.636, 4.368, 19.619], [0.062, 2.917, 19.608], [2.244, 4.368, 19.621], [4.439, 2.903, 19.577], [6.607, 7.28, 19.642], [0.061, 5.822, 19.608], [2.258, 7.274, 19.646], [4.44, 5.837, 19.573], [4.446, 1.455, 21.704], [6.604, -0.001, 21.752], [0.034, 1.456, 21.704], [2.243, -0.007, 21.733], [4.438, 4.377, 21.702], [6.607, 2.912, 21.748], [0.057, 4.374, 21.739], [2.248, 2.916, 21.734], [4.432, 7.272, 21.734], [6.605, 5.825, 21.755], [0.046, 7.274, 21.745], [2.248, 5.824, 21.742], [2.242, 1.454, 23.777], [4.415, -0.007, 23.837], [6.599, 1.456, 23.842], [0.046, -0.002, 23.822], [2.248, 4.382, 23.852], [4.416, 2.918, 23.827], [6.584, 4.377, 23.874], [0.048, 2.915, 23.822], [2.241, 7.267, 23.862], [4.419, 5.823, 23.886], [6.582, 7.274, 23.882], [0.039, 5.82, 23.861]]}}], "notes_on_the_results": {"notes": ["the search could add or remove atoms at the chemical potentials given, as if from a reservoir, and the interface energy includes what that gained; had the two crystals been their only source, with pure elements left over, the same cells would give 0.91 J/m², or less if those elements reacted in turn"]}, "run_times": ["structure search with the learned potential PET-MAD, 4 runs (70 to 153 atoms): 571 to 891 s each on 16 vCPUs (AMD EPYC).", "r²SCAN relaxation in our DFT code, 4 runs (70 to 153 atoms): 34 to 160 s each on 16 vCPUs (AMD EPYC).", "r²SCAN single point in our DFT code (70 atoms): 106 s on 16 vCPUs (AMD EPYC).", "r²SCAN single point in our DFT code, 2 runs (138 atoms): 148 to 390 s each on 16 vCPUs (AMD EPYC, Intel Xeon).", "r²SCAN single point in our DFT code (153 atoms): 248 s on 60 vCPUs (Intel Xeon)."]}